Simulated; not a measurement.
{"material": "amorphous C₆₇Si₂₂H₁₁ at 2.117 g/cm³", "family": "covalent amorphous films", "design": {"base": "C", "second": "Si", "second_percent": 22, "third": "H", "third_percent": 11, "fourth": null, "fourth_percent": 0, "packing": 77}, "nominal_atomic_percent": {"C": 67.0, "H": 11.0, "Si": 22.0}, "method": "Learned potentials (NEPs) cooled 6 melts of about 109 atoms (starting temperature 3700 to 4000 K) at 34 to 130 K/ps, at the design's density. Of several coolings of each, the amorphous one of lowest energy was annealed by the learned potential PET-MAD. The amorphous ones were 5 from NEP89. r²SCAN+rVV10 then relaxed each glass's atoms at 0 K. Springs hindered gas molecules from forming while it was hot, and where there is Si they also hinder any O from bonding to C or H. The density is an input. So fast a quench leaves far more dangling bonds than a real film has, and the composition may really crystallise or unmix. VASP then calculated the cells in r²SCAN+rVV10 at one k-point, without spin. A cell counts as relaxed if no force is over 0.15 eV/Å. A learned potential proposes how the ions follow a strain or a field, and directions in which it slides are pinned. That can leave one cell's modulus a fifth too high. The moduli are Voigt's averages, an upper bound. Neighbours are counted within 0.4 Å of the sum of their covalent radii but not across four-membered rings, and their means are over the atoms other than hydrogen. The mean bond length averages each kind of bond's median, and leaves out bonds to hydrogen. The formation energy is from the elements' crystals and molecules, whose runs had their own cutoff and k-meshes, with no correction. The electrons' responses are plain r²SCAN's. The spectrum is of independent electrons on a finer mesh, with the empty bands raised by HSE06's shift. The index is at 633 nm, from ε∞ in a finite field, with that spectrum's dispersion. A defect's absorption can pull a cell's index below √ε∞.", "check_against_measurements": {"summary": "Against measurements on deposited films, at their measured densities, this method's mean error, and its root-mean-square error in a change, were: Young's modulus 15% high and 31% (9 cases, and 4 with no value); index 31% high and 76% (10 cases, and 7 with no value); dielectric constant κ 4% low and 23% (13 cases, and 1 with no value). Over amorphous materials of all sorts, they were 1% high and 2% for 50 bond lengths, and 1% high and 13% for 53 coordination numbers. The index did no better than predicting no change. No formation energy or thermal conductivity was compared.", "properties": {"Young's modulus": {"bar": "missed, with an error in a change of 31%, against a bar of 22% and 143% for predicting no change", "least_change_taken_as_resolved": "37%"}, "dielectric constant κ": {"bar": "missed, with an error in a change of 23%, against a bar of 15% and 40% for predicting no change", "least_change_taken_as_resolved": "27%"}, "mean bond length": {"bar": "missed, with an error in a change of 2.7% among films, against a bar of 2% and 22% for predicting no change", "least_change_taken_as_resolved": "4%"}, "mean coordination number": {"bar": "missed, with an error in a change of 13% (15% among films), against a bar of 10% and 69% for predicting no change", "least_change_taken_as_resolved": "17%"}}, "failed": {"refractive index": "an error in a change of 76%, against a bar of 3.5% and 18% for predicting no change"}}, "caution": "Some of these results are doubtful; see the notes after them.", "density_g_per_cm3": {"mean": 2.117, "standard_error": 0.0, "cells": 5}, "youngs_modulus_gpa": {"mean": 152.003, "standard_error": 7.772, "cells": 5}, "mean_coordination": {"mean": 3.336, "standard_error": 0.03, "cells": 5}, "mean_bond_length_angstrom": {"mean": 1.706, "standard_error": 0.006, "cells": 5}, "formation_energy_ev_per_atom": {"mean": 0.427, "standard_error": 0.02, "cells": 5}, "pressure_gpa": {"mean": -1.363, "standard_error": 0.691, "cells": 5}, "reuss_lower_bound_on_youngs_modulus_gpa": 125.212, "neighbours": {"C": {"C": {"number": 2.219, "median_distance_angstrom": 1.432}, "H": {"number": 0.145, "median_distance_angstrom": 1.093}, "Si": {"number": 0.795, "median_distance_angstrom": 1.893}}, "H": {"C": {"number": 0.883, "median_distance_angstrom": 1.093}, "Si": {"number": 0.117, "median_distance_angstrom": 1.483}}, "Si": {"C": {"number": 2.417, "median_distance_angstrom": 1.893}, "H": {"number": 0.058, "median_distance_angstrom": 1.483}, "Si": {"number": 1.4, "median_distance_angstrom": 2.378}}}, "notes_on_the_results": {"remarks": ["1 of the 6 melts ended with crystallites or stacked layers, and is left out.", "Cell 1 gave no response to a field. Its gap in r²SCAN is under 0.25 eV, which is too narrow for a finite field.", "Cell 2 gave no response to a field. Its gap in r²SCAN is under 0.25 eV, which is too narrow for a finite field.", "Cell 3 gave no response to a field. Its gap in r²SCAN is under 0.25 eV, which is too narrow for a finite field.", "HSE06's highest filled and lowest empty levels at Γ, which may be a defect's, lie 0.26, 0.53, 0.33 eV apart in the cells. It puts the six levels on each side of the gap 0.42 eV further apart, on average, than r²SCAN does."]}, "run_times": ["melt and quenches on learned NEPs in LAMMPS, and an anneal on PET-MAD-S 1.6, 6 runs (109 atoms): 5,145 to 5,301 s each on 4 vCPUs (AMD EPYC).", "r²SCAN+rVV10 relaxation in VASP, 5 runs (109 atoms): 280 to 1,528 s each on 16 vCPUs (AMD EPYC, Intel Xeon).", "a step, with no result, 3 runs: 47 to 96 s each on 16 vCPUs (AMD EPYC, Intel Xeon).", "r²SCAN+rVV10 elastic constants in VASP, 5 runs (109 atoms): 721 to 1,153 s each on 16 vCPUs (AMD EPYC).", "HSE06 levels in VASP, 3 runs (109 atoms): 94 to 114 s each on 16 vCPUs (AMD EPYC).", "r²SCAN optical spectrum in VASP, 3 runs (109 atoms): 456 to 596 s each on 16 vCPUs (AMD EPYC, Intel Xeon)."]}